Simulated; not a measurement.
{"property": "XPS core-level shifts at a defect", "host": "zinc-blende GaAs", "formula": "GaAs", "space_group": "F-43m", "defect": "As on a site of Ga next to B on a site of Ga", "symbol": "As_Ga–B_Ga(0)", "charge": 0, "series": ["Core-level shifts of B in zinc-blende GaAs", "Core-level shifts of the host's atoms around a guest on a site of Ga next to As on a site of Ga in zinc-blende GaAs"], "method": "Every value is calculated by DFT, and not measured, in the plane-wave PAW program VASP 6.6.1. The cell has 216 sites, on a lattice from r²SCAN in our DFT code, with one mean-value k-point, a cutoff of 410 eV, a finer grid for the density than usual and the PAW files As_GW, B_GW and Ga_GW. The Ga that gets a hole has Ga_d_GW instead, whose d shell is in the valence, both with the hole and without, but not in the relaxation or the table of atoms. The start is the lowest state of this charge in an earlier search of many sites, shapes and spins, in r²SCAN and HSE06. Its relaxation is in the meta-GGA r²SCAN, as a closed shell. That state's bonds, charges and core levels are used to choose at most three atoms, within 5.5 Å of the defect. On that structure, r²SCAN, the screened hybrid HSE06 and the GGA PBEsol give each one's binding energy as the difference of two total energies (ΔSCF), without and with a whole core hole. Its electron leaves the cell, the valence electrons relax, and the atoms and the other core electrons are held. The hole has no spin, and there is no spin–orbit coupling. Such an energy holds a constant of the PAW file, so only its shift is given, from a reference in the same supercell. Our own code aligns each cell with the perfect one by its far atoms' core levels, and takes out the potential of a charged defect's images, as Kumagai and Oba's point charges (Phys. Rev. B 89, 195205) in the crystal's calculated static permittivity. Bader charges are from critic2, with the smooth valence density summed in the whole density's basins, so they can differ from all-electron ones. The warm-ups start from neutral atoms' density, which in a charged cell draws a harmless warning from VASP's mixer (BRMIX).", "definitions": "A positive shift is to a higher binding energy. It's that between two peaks of one sample, with one Fermi level, in the limit of few defects. A defect that moves the Fermi level also moves all the peaks together, which isn't counted. A charged defect's own potential is counted, with no screening by free carriers or by a nearby defect of the other sign. The initial-state part is from the Kohn–Sham core level in the ground state, and the screening part is the rest, which is negative where the electrons screen the hole better than at the reference. The final state is the one that an SCF with a closed shell reached, and there are no satellites, widths or intensities. Few atoms lie beside a dilute defect, so a shift doesn't show that its peak could be seen. A small v is a vacancy.", "lab_check": "This method missed its lab check, whose mark was a mean miss of 25%. On 36 shifts of a host's atom with one or two known bonds changed, r²SCAN's mean miss was 0.63 eV, or 56% of the measured shifts' mean size (59% in HSE06 and 52% in PBEsol). Of the 34 that were measured at 0.3 eV or more, it gave 33 the right sign and 1 almost no shift, but it gave the smaller shift of Si–H in silicon the wrong sign. All are lines of O, C, Si, Ge or As, so no metal's line was checked, and none was measured at a lone defect in a bulk crystal. They are of the same bond at a surface, at an interface or in a film, where its strain, screening and charge differ. Our shift was too large in 13 of the 14 where our defect was charged (mostly O–H), and too small in 15 of the 22 where it was neutral. On 6 shifts between two forms of a guest, mostly in heavily doped or implanted samples, r²SCAN's mean miss was 2.55 eV (89%), with every sign right. Most of that miss is from two shifts in SiO₂ between forms of opposite charge, which it made about 2.5 times too large.", "known_error": "In our tests in r²SCAN, a cell about twice as large moved 35 shifts at 16 charged defects by a mean 0.02 eV (1.5% of their mean size) and at most 0.08, and 12 shifts at 6 neutral ones by a mean 0.04 eV (6%) and at most 0.15, at a deep defect in silicon. A cutoff of 600 eV with harder PAW files for the light elements moved 20 shifts by a mean 0.01 eV (0.7%). Like atoms' core levels in the perfect cells differ by up to 0.04 eV, and mostly by under 0.01, so a shift of under 0.1 eV means little. Searching 61 defects again, with three times the random moves, found a lower state at 7 of their 183 stable charges (4%).", "notes": ["With one k-point, atoms that should be alike beside a deep defect in silicon can differ in their places and shifts, and the most shifted of them is the one given. This host's narrow gap probably gives it the same error.", "In our test on one pair of gas molecules, the frozen core of this PAW file for B made the B 1s shift 7% larger than all-electron ΔSCF's in PySCF.", "This PAW file for As freezes the shallow 3d shell that holds the hole, which can put its shifts off, above all beside O or F. "], "lines": [{"line": "B 1s", "atom": "B2", "which": "the defect's own B", "neighbours_in_r²SCAN": "4 As at 2.10 to 2.18 Å", "Bader_charge_in_r²SCAN_e": 0.25, "against": "the line of B_Ga(0) in the same crystal", "shift_eV": {"r²SCAN": -0.27, "HSE06": -0.28, "PBEsol": -0.23}, "agreement_between_methods": "The three methods agree on the sign. They span 0.05 eV, or 19% of their mean size.", "parts_in_r²SCAN_eV": {"initial_state": -0.24, "screening": -0.03}, "alignment_and_images_included_in_r²SCAN_eV": 0.01, "reference_sites_in_r²SCAN": [{"neighbours": "4 As at 2.17 Å", "Bader_charge_e": 0.25}]}, {"line": "As 3d", "atom": "As1", "which": "part of the defect itself, on no site of As's own or sharing one", "neighbours_in_r²SCAN": "4 As at 2.53 to 2.67 Å", "Bader_charge_in_r²SCAN_e": 0.21, "against": "the line of As in the perfect crystal", "note": "With the hole the far atoms feel only part of the charge that they do of a hole in the perfect crystal (68% in PBEsol). So some charge may have fallen towards that hole, or another final state may lie close by, and this shift is less sure.", "shift_eV": {"r²SCAN": 0.82, "HSE06": 0.88, "PBEsol": 0.71}, "agreement_between_methods": "The three methods agree on the sign. They span 0.17 eV, or 21% of their mean size.", "parts_in_r²SCAN_eV": {"initial_state": 0.94, "screening": -0.12}, "alignment_and_images_included_in_r²SCAN_eV": -0.02, "reference_sites_in_r²SCAN": [{"neighbours": "4 Ga at 2.45 Å", "Bader_charge_e": -0.67}]}, {"line": "Ga 2p", "atom": "Ga17", "which": "of the Ga at and around the defect, the one with the largest initial-state shift, which is on or near a site of its own, 4.0 Å from the nearest part of the defect", "neighbours_in_r²SCAN": "4 As at 2.44 to 2.49 Å", "Bader_charge_in_r²SCAN_e": 0.66, "against": "the line of Ga in the perfect crystal", "shift_eV": {"r²SCAN": 0.09, "HSE06": 0.1, "PBEsol": 0.08}, "agreement_between_methods": "The three methods agree that it's within 0.1 eV of zero. They span 0.02 eV.", "parts_in_r²SCAN_eV": {"initial_state": 0.11, "screening": -0.02}, "alignment_and_images_included_in_r²SCAN_eV": -0.02, "reference_sites_in_r²SCAN": [{"neighbours": "4 As at 2.45 Å", "Bader_charge_e": 0.67}]}], "structure_in_r²SCAN": {"shape": "One As lies on a 4-fold site of Ga, with 4 As at 2.53 to 2.67 Å. One B lies on a 4-fold site of Ga, with 4 As at 2.10 to 2.18 Å. Those two atoms are 4.13 Å apart.", "largest_force_eV_per_Å": 0.03, "triplet_above_the_closed_shell_at_this_structure_and_k_point_eV": 0.97, "nearest_and_most_shifted_atoms": {"columns": "atom, x, y and z (Å from the defect's middle), Bader charge (e), and initial-state shift (eV; As 3d, B 1s and Ga 2p) from its own site in the perfect crystal, or for one of the defect's own atoms from its reference. The initial-state shifts of Ga are rough here, with the d shell frozen, which has moved them by up to 0.6 eV, or more than their size", "rows": ["As1 -1.451 -0.051 1.470 +0.21 +0.94", "B2 1.451 0.051 -1.470 +0.25 -0.24", "As3 0.230 -1.176 -0.278 -0.46 -0.02", "As4 2.668 -1.194 -2.696 -0.52 +0.15", "As5 2.624 1.315 -0.146 -0.54 +0.25", "As6 0.128 1.314 -2.648 -0.53 +0.24", "As7 -2.903 1.487 0.088 -0.52 +0.40", "As8 -0.091 1.526 2.905 -0.52 +0.35", "As9 -3.098 -1.355 3.050 -0.59 -0.14", "Ga10 4.163 0.073 -4.184 +0.65 -0.12", "Ga11 1.359 -2.678 1.355 +0.66 +0.06", "Ga12 4.128 -2.714 -1.368 +0.66 +0.04", "Ga13 1.342 -2.713 -4.154 +0.66 +0.05", "Ga14 4.131 2.853 -1.385 +0.66 +0.03", "Ga15 1.362 2.852 -4.156 +0.66 +0.02", "Ga16 -1.383 -2.688 -1.399 +0.66 +0.04", "Ga17 -1.382 2.806 -1.343 +0.66 +0.18", "Ga18 1.329 2.820 1.366 +0.66 +0.16", "Ga19 -4.448 0.084 4.425 +0.66 -0.18"]}, "references": {"B_Ga(0)": "One B lies on a 4-fold site of Ga, with 4 As at 2.17 Å."}, "primitive_cell_Å": ["2.8340 -2.8341 0.0000", "-2.8340 0.0000 -2.8340", "2.8340 2.8341 0.0000"], "supercell_matrix": [[3, 6, 3], [3, 0, 3], [3, 0, -3]], "nearest_image_Å": 17}, "run_times": ["r²SCAN relaxation in VASP, with core levels and a triplet's single point, 2 runs (216 atoms): 1,408 to 1,756 s each on 16 vCPUs (AMD EPYC).", "r²SCAN relaxation of the perfect cell in VASP, with core levels (216 atoms): 655 s on 16 vCPUs (AMD EPYC).", "r²SCAN single point in VASP, and its Bader charges in critic2, 3 runs (216 atoms): 873 to 976 s each on 16 vCPUs (AMD EPYC, Intel Xeon).", "r²SCAN single points without a core hole and with each, in VASP, from a semilocal warm-up, 5 runs (216 atoms): 730 to 2,246 s each on 16 vCPUs (AMD EPYC, Intel Xeon).", "HSE06 single point without a core hole, in VASP, from a semilocal warm-up, 5 runs (216 atoms): 1,531 to 2,735 s each on 16 vCPUs (AMD EPYC, Intel Xeon).", "HSE06 single point with a core hole, in VASP, from a semilocal warm-up, 6 runs (216 atoms): 1,542 to 2,286 s each on 16 vCPUs (AMD EPYC, Intel Xeon).", "PBEsol single points without a core hole and with each, in VASP, from a semilocal warm-up, 5 runs (216 atoms): 333 to 1,009 s each on 16 vCPUs (AMD EPYC).", "PBEsol single point without a core hole, in VASP, from a semilocal warm-up (216 atoms): 140 s on 16 vCPUs (Intel Xeon)."]}